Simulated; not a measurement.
{"formula": "Sr2Pb2SmCu3O8", "space_group": "P4/mmm", "property": "band gap", "method": {"name": "HSE06, without phonons or spin–orbit coupling, but for the values that name the coupling", "program": "our DFT code", "known_error": "In our tests on nine magnetic oxides of copper, HSE06's gap was always wider than the measured one, by 1.4 eV on average."}, "notes": ["Whether the gap is direct is judged in the zone of the magnetic cell, which is twice as large as the crystal's primitive cell and folds its bands.", "Real 4f levels can lie within the gap, and absorb light below it.", "That is with the moments along c, and is only an estimate, since a magnet's band edges may be other states in the two methods.", "The remaining notes are on the crystal's structure and ground state.", "Sm is calculated as trivalent, with its 4f electrons held in the core, so their moment and levels are left out. Its PAW file is pslibrary's, regenerated with an added f projector that was set by agreement with VASP.", "r²SCAN binds monovalent Cu in oxides too weakly against divalent Cu and the metal, by about 0.1 eV for each Cu atom in our test against measurement. So it makes Cu₂O unstable against CuO and Cu, though the real one is stable. Sm's empty 4f level may really lie below the conduction band, and narrow the gap.", "The ground state's values with spin–orbit coupling are our DFT code's without it, plus the changes that VASP finds in r²SCAN, since our DFT code can't add it with our PAW files that hold 4f electrons in the core.", "r²SCAN can choose the wrong magnetic order, or give one to a crystal that really has none."], "caution": "The crystal's structure or ground state is in some doubt; see the notes after the results.", "structure": {"cell": {"a": 3.823, "c": 15.836}, "sites": [["Sr", "2g", 0, 0, 0.2217], ["Pb", "2h", 0.5, 0.5, 0.3875], ["Sm", "1a", 0, 0, 0], ["Cu", "1b", 0, 0, 0.5], ["Cu", "2h", 0.5, 0.5, 0.1066], ["O", "2g", 0, 0, 0.3838], ["O", "2h", 0.5, 0.5, 0.2516], ["O", "4i", 0, 0.5, 0.0957]], "relaxed_in": "r²SCAN", "starting_structure": "a calculated one from the Materials Project"}, "values": {"band_gap_eV": 2.23, "gap_type": "indirect, but nearly direct", "least_direct_gap_eV": 2.24, "band_gap_with_spin_orbit_eV": 2.19, "sizes_of_the_largest_moments_within_atomic_spheres_μB": {"Cu": 0.68}}, "ground_state": {"method": "r²SCAN", "program": "our DFT code", "energy_above_hull_meV_per_atom": 10, "band_gap_eV": 0.47, "band_gap_with_spin_orbit_eV": 0.43, "magnetic_order_without_4f_moments": "antiferromagnetic"}, "notes_on_the_results": {"notes": ["The gap with spin–orbit coupling is HSE06's, less the 0.04 eV that the coupling takes from the gap in VASP's r²SCAN on this structure.", "The coupling changes the ground state's gap, and its direct gaps on average, by so little that the bands are taken not to be inverted by it.", "The remaining notes are on the crystal's structure and ground state.", "The ground state's band edges weren't searched for again with spin–orbit coupling, so its gap with that may be too wide."]}, "run_times": {"this_property": ["Our DFT code, HSE06 single point with band energies (32 atoms, 16 k-points, bands at 4 k-points, spin-polarised): 12 min on 16 vCPUs (AMD EPYC)."]}}